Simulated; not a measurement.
{"formula": "CuNpBr6", "space_group": "C2", "property": "a calculation that gave no result", "of": {"calculation": "a fit to the energies of spin orders", "settings": {"transition": "Curie"}}, "method": {"name": "a fit to the energies of spin orders, for the crystal as relaxed in r²SCAN+U+rVV10 (U = 3 eV on Cu)", "program": "The DFT code for the ground state"}, "notes": ["The remaining notes are on the crystal's structure and ground state.", "A partly filled 5f shell has several states in r²SCAN, and a calculation can end in one that is up to 0.1 eV per atom above the lowest, with another gap and another ranking of the magnetic orders.", "The ground state's moments on neptunium are the spins alone, without the orbital moments that spin–orbit coupling brings. The real moments on neptunium, and their order, may be quite different, or they may vanish.", "r²SCAN puts the filled 5f levels of neptunium too high and the empty ones too low, so the real gap may be much wider than r²SCAN's, as it was by 1.5 to 2 eV in our tests of three dioxides.", "r²SCAN+U+rVV10 can choose the wrong magnetic order, or give one to a crystal that really has none."], "caution": "The crystal's structure or ground state is in some doubt; see the notes after the results.", "structure": {"cell": {"a": 6.646, "b": 11.786, "c": 6.673, "beta": 102.83}, "sites": [["Cu", "2a", 0, 0, 0], ["Np", "2b", 0, 0.1049, 0.5], ["Br", "4c", 0.2097, 0.9381, 0.7709], ["Br", "4c", 0.2268, 0.2621, 0.7362], ["Br", "4c", 0.2189, 0.5873, 0.7527]], "relaxed_in": "r²SCAN+U+rVV10 (U = 3 eV on Cu)", "starting_structure": "a calculated one, made by putting other elements into a structure from the Materials Project or the Crystallography Open Database and relaxing it with the learned potential PET-OMat"}, "ground_state": {"method": "r²SCAN+U+rVV10", "program": "dft", "energy_above_hull_meV_per_atom": 33, "magnetic_order": "ferrimagnetic"}, "notes_on_the_results": {"notes": ["The calculation in r²SCAN+U+rVV10 (U = 3 eV on Cu) gave no ordering temperature. The couplings were to be fitted to the energies of collinear orders. 16 runs were made, in cells of up to 32 atoms, of which 9 are left out, for moments that changed their sizes or directions. The k-meshes have 40 to 80 points. That leaves too few to fix the couplings, so there are no values. Spins that turn over or change size with their order don't follow a Heisenberg model.", "The remaining notes are on the crystal's structure and ground state.", "The crystal's relaxation moved far from the starting structure."]}, "run_times": {"this_calculation": ["r²SCAN+U+rVV10 single point, 2 runs (8 atoms, 80 k-points, spin-polarised): 3.2 to 12 min each on 4 vCPUs (Intel Xeon).", "r²SCAN+U+rVV10 single point, 14 runs (spin-polarised): from 1.7 min (16 atoms, 40 k-points) to 19 min (32 atoms, 24 k-points) on 16 vCPUs, summing to 91 min.", "Together these used 25 vCPU-hours."]}}